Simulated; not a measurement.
{"formula": "La2Pd5Cu5", "space_group": "Pmmm", "property": "Bader charges", "method": {"name": "r²SCAN, with Bader's analysis of the density", "program": "our DFT code", "known_error": "In our tests on over 100 crystals, our DFT code's and VASP's mean charges of an element differed by 0.01 e in the median, and by about 0.3 e at most, in perchlorates, where our DFT code's match a calculation with all the electrons."}, "notes": ["Sites are numbered by element in the order of the structure's list, and are given only where an element's atoms differ by 0.05 e or more.", "A Bader charge is not an oxidation state: in a salt it's usually smaller, and in an alloy it also counts how the atoms share the space.", "Our own script averages the atoms' charges, and gives any maximum of the density on a bond between two like atoms of a non-metal or metalloid to those atoms.", "Electrons between the atoms, as in an electride, count as an atom's unless the density has a maximum there."], "values": {"mean_charges_e": {"La": 1.6, "Pd": -0.56, "Cu": -0.08}, "charges_of_unlike_sites_e": {"La1": 1.56, "La2": 1.63, "Pd1": -0.55, "Pd2": -0.53, "Pd3": -0.6, "Cu1": -0.12, "Cu2": -0.07}, "mean_basin_volumes_Å3": {"La": 20.7, "Pd": 18.0, "Cu": 14.2}}, "structure": {"cell": {"a": 4.325, "b": 5.119, "c": 9.156}, "sites": [["La", "1a", 0, 0, 0], ["La", "1g", 0, 0.5, 0.5], ["Pd", "1d", 0.5, 0, 0.5], ["Pd", "2q", 0, 0, 0.3207], ["Pd", "2r", 0, 0.5, 0.1651], ["Cu", "1f", 0.5, 0.5, 0], ["Cu", "4v", 0.5, 0.2507, 0.2436]], "relaxed_in": "r²SCAN", "starting_structure": "a calculated one from the Alexandria database"}, "ground_state": {"method": "r²SCAN", "program": "our DFT code", "energy_above_hull_meV_per_atom": 9, "magnetic_order": "none"}, "run_times": {"this_property": ["Our DFT code, r²SCAN single point with Bader charges (12 atoms, 448 k-points): 28 s on 16 vCPUs (AMD EPYC)."]}}